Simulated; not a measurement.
{"formula": "MgS", "space_group": "F-43m", "property": "relaxed structure and ground state", "method": {"name": "r²SCAN+D3", "program": "dft", "in_general": "The crystal is relaxed with density functional theory in a plane-wave PAW code, using r²SCAN+D3, with spin. That is r²SCAN, a meta-GGA functional, with the D3(BJ) correction for dispersion forces. DFT starts from a learned potential's guess (PET-MAD or PET-OMat) where that lies near the starting structure, and from the starting structure too where the guess goes far. A few collinear magnetic orders are tried wherever a moment survives, and the relaxation keeps the starting symmetry unless such an order lowers it. All this is at 0 K, for perfectly ordered crystals, without zero-point energy, spin–orbit coupling or a Hubbard U. D3 adds an attraction between pairs of atoms, whose strength goes by their elements and their numbers of neighbours. It is used with Becke–Johnson damping and without its three-body term. D4 has one, but its pair terms differ too, since they depend on charges and have other fitted numbers. In the binding between layers, chains or molecules, that difference outweighed the triples in about half of 38 crystals that we compared. For some elements the pairs' strength can change abruptly with the number of neighbours, which put steps of up to 75 meV per atom in the energies of their measured crystals as we scaled the cells. Such steps turned up with Cr, Mn, Fe, Co, Ni, Ge, Mo, Tc, Ru, Pd, In, Sn, W, Re, Tl and Pb, though seldom with some of them."}, "structure": {"cell": {"a": 5.634}, "sites": [["Mg", "4a", 0, 0, 0], ["S", "4c", 0.25, 0.25, 0.25]], "relaxed_in": "r²SCAN+D3", "starting_structure": "a calculated one from the Open Quantum Materials Database", "before_relaxation": {"space_group": "F-43m", "cell": {"a": 5.68}, "sites": [["Mg", "4a", 0, 0, 0], ["S", "4c", 0.25, 0.25, 0.25]]}}, "values": {"volume_Å3_per_atom": 22.35, "density_g_per_cm3": 2.09, "formation_energy_eV_per_atom": -1.653, "band_gap_eV": 4.22, "least_direct_gap_eV": 4.22, "magnetic_order": "none"}, "notes_on_the_results": {"notes": ["Relaxed MgS: space group F-43m, 2 atoms in the primitive cell, 22.35 Å³ per atom, 2.09 g/cm³", "Neighbours: Mg has 4 S at 2.44 Å [MgS₄ tetrahedron]. S has 4 Mg at 2.44 Å. The shortest Mg–Mg distance is 3.98 Å.", "Formation energy: −1.653 eV per atom, from hcp Mg (space group P6_3/mmc) and orthorhombic S₈ (space group Fddd).", "Magnetism: no moments survive from a start with parallel spins.", "Band gap (r²SCAN+D3): 4.22 eV, direct, at Γ."]}, "run_times": {"this_calculation": ["r²SCAN+D3 single point, 2 runs (2 atoms): 4 s (6×6×6 k-mesh, spin-polarised) and 4 s (1,024 k-points) on 4 vCPUs (AMD EPYC).", "r²SCAN+D3 relaxation (2 atoms, 6×6×6 k-mesh, 4 steps): 3 s on 4 vCPUs (AMD EPYC).", "r²SCAN+D3 single point with band energies, 2 runs (2 atoms, 6×6×6 k-mesh): 3 s (bands at 68 k-points) and 3 s (bands at 9 k-points) on 4 vCPUs (AMD EPYC).", "s-dftd3, D3 dispersion energies at several volumes (2 atoms): 1 s on 4 vCPUs (AMD EPYC).", "Together these used 72 vCPU-seconds."]}}